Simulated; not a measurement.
{"formula": "Bi4Nb2O11", "space_group": "P-1", "property": "spin–orbit splittings at the band edges", "method": {"name": "r²SCAN with spin–orbit coupling", "program": "dft", "known_error": "In our tests on 11 semiconductors with no atom heavier than tellurium, r²SCAN's split-off energies were typically 5% under the measured ones (in Carrier and Wei, arXiv:cond-mat/0403409), while its gaps are usually too narrow, and its spin splittings have had only one test against measurement (Sakano et al., arXiv:1205.3005)."}, "notes": ["The bands, and so the gap, were made self-consistent with spin–orbit coupling, with no atom moved.", "The crystal has an inversion, which with time reversal keeps every level twofold, so no band's spins are split.", "Coordinates of k are in the reciprocal axes of the conventional cell."], "structure": {"cell": {"a": 6.627, "b": 7.693, "c": 9.901, "alpha": 79.13, "beta": 89.81, "gamma": 89.76}, "sites": [["Bi", "2i", 0.075, 0.0537, 0.3165], ["Bi", "2i", 0.1247, 0.551, 0.3332], ["Bi", "2i", 0.2495, 0.8715, 0.0228], ["Bi", "2i", 0.2659, 0.3763, 0.0211], ["Nb", "2i", 0.4021, 0.1932, 0.6919], ["Nb", "2i", 0.41, 0.6935, 0.6834], ["O", "2i", 0.0415, 0.0907, 0.1041], ["O", "2i", 0.1027, 0.6125, 0.1187], ["O", "2i", 0.1314, 0.6517, 0.6703], ["O", "2i", 0.1333, 0.2612, 0.6492], ["O", "2i", 0.2819, 0.8523, 0.264], ["O", "2i", 0.2804, 0.2736, 0.2618], ["O", "2i", 0.3431, 0.945, 0.7128], ["O", "2i", 0.3902, 0.1754, 0.8935], ["O", "2i", 0.4128, 0.6353, 0.9024], ["O", "2i", 0.4876, 0.4525, 0.6854], ["O", "2i", 0.4923, 0.7819, 0.5001]], "relaxed_in": "r²SCAN", "starting_structure": "a guess, made by putting other elements into another crystal's structure, and relaxing or resizing it with learned potentials"}, "values": {"r²SCAN_gap_without_the_coupling_eV": 2.68, "r²SCAN_gap_with_the_coupling_eV": 2.64, "valence_top_at": "near k = (0.21, −0.12, 0.12)", "conduction_bottom_at": "zone-boundary point k = (0.5, 0, 0)", "valence_spin_splitting_meV": 0, "valence_spin_splitting_coefficient_α_eV_Å": 0, "conduction_spin_splitting_meV": 0, "conduction_spin_splitting_coefficient_α_eV_Å": 0}, "ground_state": {"method": "r²SCAN", "program": "dft", "energy_above_hull_meV_per_atom": 0, "magnetic_order": "none"}, "notes_on_the_results": {"notes": ["Without the coupling, neither edge is a threefold level that lies clear of the other bands, so no split-off energy is given.", "The remaining notes are on the crystal's structure and ground state.", "Without spin–orbit coupling, a wide gap in r²SCAN of an oxide of Bi is typically within about 10% of the measured edge of absorption."]}, "run_times": {"this_property": ["r²SCAN+SOC single point with band energies (34 atoms, 18 k-points, with a search for the band edges over many further k-points): 34 s on 16 vCPUs (AMD EPYC)."]}}